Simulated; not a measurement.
{"material": "amorphous SiO₂/largely crystalline HfO₂ with an oxide layer of 75% Li and 25% Th", "family": "dipole layers between amorphous silica and largely crystalline hafnia", "design": {"dopant": "Th", "codopant": "Li", "share": 75}, "added_cations_1e14_per_cm2": {"Li": 5.44, "Th": 1.81}, "method": "Learned potentials made this structure. NEP89 quenched the two films, and PET-MAD relaxed them, and then, with every mass set to 25 u, melted the middle of the stack at 5000 K, held it at 3200 K for 4.5 ps, cooled it to 1400 K in 9 ps and then to 100 K, and relaxed it. r²SCAN at 500 eV (PAW, Γ point, dipole correction) then relaxed it for up to 12 steps, towards 0.12 eV/Å. Atoms tagged 0 stayed where the potentials put them, and those tagged 2 moved as one body. The undoped stacks' and crystalline oxides' values were calculated beforehand in the DFT code, with the same PAW files. A threshold shift is the vacuum step of a blank, which is the same stack with a layer of HfO₂, less this stack's.", "check_against_measurements": "This method missed its check: for six elements, differences between mean shifts were 0.32 V off, where 0.25 was allowed and predicting no change gives 0.44. That supports a large change's direction, and not its size. The other quantities are unchecked. No measured shift was compared for Li. No measured shift was compared for Th.", "limits": "There is no silicon channel, gate metal or fixed charge, and the layer was put at the interface by hand. The potentials have no explicit long-range electrostatics. PET-MAD's energies favour large dipoles more than r²SCAN's do, so it probably exaggerates differences between layers. The slab's free faces can set its gap. The melt's height is fixed by an assumed volume for each oxide, which the added thickness mostly repeats.", "note": "This is one small glass. Its step scatters from glass to glass by 0.6 to 1.2 V, depending on the layer, so only the mean of many is a prediction. A state's shares are as the DFT code divides it among the atoms, and another division would give other shares.", "zero_of_the_shifts": "The blank only adds HfO₂ to HfO₂, which should shift nothing, yet its vacuum step lies 0.26 ± 0.05 V from that of the stack with no layer, for an unknown cause. So the zero of these shifts is unsure by about that much, and those from the blank were mostly more negative than the measured ones.", "threshold_shift_of_all_cells_V": {"mean": -0.895, "standard_error": 0.072, "cells": 128, "mean_from_the_stack_with_no_layer": -0.631}, "r2SCAN": {"vacuum_step_hafnia_less_silica_eV": 0.336, "slab_gap_eV": 3.596, "highest_filled_state_shares": {"O": 0.95, "Si": 0.0, "Hf": 0.05, "Li": 0.0, "Th": 0.0}, "lowest_empty_state_shares": {"O": 0.66, "Si": 0.27, "Hf": 0.02, "Li": 0.04, "Th": 0.01}, "threshold_shift_V": -1.929, "largest_force_left_eV_per_angstrom": 0.12, "dopants": {"Li": {"effective_coordination_number": 3.18, "oxygen_bond_angstrom": 1.997, "share_of_its_oxygens_on_Si": 0.43, "share_of_its_oxygens_on_Hf": 0.62}, "Th": {"effective_coordination_number": 5.29, "oxygen_bond_angstrom": 2.342, "share_of_its_oxygens_on_Si": 0.42, "share_of_its_oxygens_on_Hf": 0.75}}, "Si_O_Si_bridges": 42, "oxygens_on_one_Si": 12, "O_O_bonds": 0}, "structure_from_the_learned_potentials": {"cell_angstrom": [10.5, 10.5, 28.0], "elements": "O O O Si O Si O Si O O O Si Si O Si O Si O O Si O O O Si Si O O O Si Si O Si O Si O Si O Si O Si O O Si O Si O O O O Si O O O O O O O O O O Si O Si O Si O O O O O Si O O O O O Hf O Hf Hf Hf Hf O O O O Hf O O Hf O O Hf O O Hf O O Hf O O O Hf O O O O Hf O Hf Hf O O O Hf O Hf O Hf O Hf O O Hf O O O O O O O O O O Hf Hf O Hf O Hf O O Hf O O Li Li O Li Li Li O Li O O Th O Th O", "tags": "000101100101110000010110110111000110101010011011010010101100001101010001111121112211212122222212221121112121221222111212111222212112112122122112111111111111111", "positions_angstrom": [[5.747, 2.725, 7.69], [1.735, 3.892, 5.721], [0.318, 4.396, 7.868], [6.246, 3.044, 9.263], [6.294, 5.914, 7.55], [5.728, 4.176, 12.162], [2.698, 4.0, 9.521], [0.259, 4.372, 6.241], [9.318, 0.576, 5.46], [2.412, 1.627, 10.921], [5.131, 6.697, 5.454], [10.38, 7.991, 11.687], [1.236, 4.666, 9.188], [2.347, 7.426, 14.764], [8.843, 1.992, 6.12], [10.344, 5.91, 5.837], [7.461, 5.685, 8.652], [9.013, 8.357, 6.1], [1.593, 8.544, 7.824], [6.258, 0.009, 10.47], [6.5, 4.325, 5.499], [6.416, 1.516, 9.823], [9.201, 6.87, 11.909], [5.953, 2.95, 6.101], [1.651, 7.832, 9.276], [5.3, 10.441, 11.764], [3.918, 0.04, 8.687], [0.578, 3.908, 10.507], [2.111, 3.213, 10.868], [4.266, 8.981, 9.001], [9.634, 3.344, 5.63], [9.035, 6.769, 6.302], [1.346, 0.962, 8.492], [2.39, 8.378, 13.393], [7.61, 9.637, 13.74], [6.416, 5.857, 5.921], [0.236, 8.16, 10.065], [2.049, 9.017, 6.341], [5.521, 3.89, 10.501], [10.226, 0.905, 8.523], [7.435, 6.555, 9.993], [4.352, 7.884, 7.793], [3.193, 3.701, 6.45], [1.553, 6.248, 9.165], [7.59, 6.515, 11.624], [0.735, 9.336, 5.484], [3.038, 8.381, 9.941], [5.672, 7.612, 14.879], [9.304, 1.963, 7.689], [8.439, 0.434, 14.214], [8.743, 6.346, 7.874], [9.842, 10.011, 7.796], [3.904, 7.934, 13.02], [4.4, 3.028, 5.536], [5.774, 9.224, 9.544], [3.531, 5.275, 6.931], [6.619, 7.606, 12.182], [4.882, 5.262, 13.044], [7.236, 1.981, 5.785], [2.794, 10.474, 6.449], [9.833, 9.723, 6.196], [7.792, 6.409, 5.346], [9.139, 0.24, 11.431], [8.945, 1.16, 12.752], [3.943, 6.858, 6.557], [9.833, 0.901, 10.102], [7.516, 4.09, 8.969], [1.213, 7.606, 12.494], [2.828, 7.73, 5.743], [3.059, 2.506, 7.572], [2.815, 0.906, 7.801], [7.8, 10.066, 10.775], [0.223, 7.856, 16.618], [0.425, 3.084, 16.887], [4.789, 3.319, 16.082], [1.055, 0.055, 17.654], [0.54, 5.701, 22.223], [4.973, 0.181, 14.386], [9.462, 9.46, 17.041], [0.387, 1.754, 18.442], [2.29, 8.365, 21.119], [7.538, 5.702, 22.223], [9.877, 5.14, 15.383], [9.014, 0.646, 18.093], [7.54, 6.954, 20.64], [2.322, 2.393, 18.538], [9.289, 8.365, 21.121], [4.775, 6.046, 16.686], [7.537, 4.23, 20.836], [5.786, 3.114, 21.125], [0.538, 9.48, 20.836], [9.287, 4.554, 22.651], [7.54, 0.449, 22.229], [7.537, 1.703, 20.648], [7.411, 5.702, 17.3], [0.539, 0.448, 22.23], [5.793, 9.802, 22.651], [2.289, 4.551, 22.653], [5.795, 9.001, 13.378], [7.672, 8.805, 16.713], [7.541, 9.482, 20.832], [7.452, 1.444, 14.977], [5.936, 7.885, 17.025], [2.081, 2.166, 14.612], [5.784, 1.746, 22.602], [9.789, 5.68, 18.458], [2.287, 6.994, 22.591], [0.623, 7.205, 18.585], [5.788, 6.996, 22.593], [4.037, 5.701, 22.221], [5.629, 1.429, 15.811], [4.035, 4.228, 20.833], [9.287, 9.8, 22.654], [9.29, 1.744, 22.602], [2.575, 2.951, 16.369], [9.208, 3.028, 18.965], [9.177, 4.375, 17.204], [2.286, 1.741, 22.604], [7.434, 1.805, 18.545], [5.786, 4.556, 22.647], [5.88, 4.446, 17.391], [5.746, 7.982, 18.971], [5.893, 3.279, 19.012], [2.286, 3.111, 21.128], [0.538, 6.953, 20.638], [4.039, 6.954, 20.638], [2.291, 9.799, 22.649], [9.476, 8.39, 18.919], [9.291, 6.994, 22.595], [3.564, 1.191, 16.495], [2.307, 8.349, 19.029], [0.538, 1.701, 20.646], [9.684, 10.493, 15.183], [7.454, 3.134, 16.95], [9.287, 3.113, 21.127], [1.09, 6.177, 15.797], [4.036, 1.702, 20.646], [5.791, 8.365, 21.119], [2.572, 4.832, 15.183], [4.041, 0.448, 22.229], [4.043, 9.481, 20.835], [1.816, 5.911, 17.551], [4.179, 6.292, 14.568], [0.539, 4.228, 20.836], [9.967, 9.489, 12.04], [8.728, 4.911, 13.86], [1.036, 0.428, 14.773], [5.492, 2.754, 12.86], [3.825, 7.113, 18.782], [8.124, 6.752, 18.83], [1.757, 3.83, 13.803], [5.979, 0.75, 17.662], [8.984, 8.425, 9.039], [4.298, 9.006, 16.952], [7.288, 4.983, 12.212], [3.557, 1.406, 12.873], [2.66, 3.659, 12.299], [3.403, 10.407, 18.274], [2.172, 9.951, 13.489]]}, "structure_after_r2SCAN": {"cell_angstrom": [10.5, 10.5, 28.0], "elements": "O O O Si O Si O Si O O O Si Si O Si O Si O O Si O O O Si Si O O O Si Si O Si O Si O Si O Si O Si O O Si O Si O O O O Si O O O O O O O O O O Si O Si O Si O O O O O Si O O O O O Hf O Hf Hf Hf Hf O O O O Hf O O Hf O O Hf O O Hf O O Hf O O O Hf O O O O Hf O Hf Hf O O O Hf O Hf O Hf O Hf O O Hf O O O O O O O O O O Hf Hf O Hf O Hf O O Hf O O Li Li O Li Li Li O Li O O Th O Th O", "tags": "000101100101110000010110110111000110101010011011010010101100001101010001111121112211212122222212221121112121221222111212111222212112112122122112111111111111111", "positions_angstrom": [[5.747, 2.725, 7.69], [1.735, 3.892, 5.721], [0.318, 4.396, 7.868], [6.272, 3.037, 9.27], [6.294, 5.914, 7.55], [5.73, 4.3, 12.218], [2.778, 4.161, 9.356], [0.259, 4.372, 6.241], [9.318, 0.576, 5.46], [2.62, 1.725, 10.716], [5.131, 6.697, 5.454], [10.393, 8.111, 11.706], [1.254, 4.732, 9.154], [2.479, 7.772, 14.739], [8.843, 1.992, 6.12], [10.344, 5.91, 5.837], [7.461, 5.685, 8.652], [9.013, 8.357, 6.1], [1.593, 8.544, 7.824], [6.324, 0.005, 10.361], [6.5, 4.325, 5.499], [6.529, 1.5, 9.723], [9.229, 6.964, 11.869], [5.953, 2.95, 6.101], [1.632, 7.895, 9.296], [5.358, 10.535, 11.63], [3.918, 0.04, 8.687], [0.731, 3.915, 10.48], [2.317, 3.3, 10.699], [4.276, 8.984, 8.991], [9.634, 3.344, 5.63], [9.035, 6.769, 6.302], [1.346, 0.962, 8.492], [2.451, 8.612, 13.328], [7.677, 9.91, 13.581], [6.416, 5.857, 5.921], [0.26, 8.303, 10.097], [2.049, 9.017, 6.341], [5.57, 3.803, 10.579], [10.226, 0.905, 8.523], [7.424, 6.578, 9.973], [4.352, 7.884, 7.793], [3.193, 3.701, 6.45], [1.442, 6.321, 9.184], [7.6, 6.632, 11.604], [0.735, 9.336, 5.484], [3.048, 8.398, 9.939], [5.821, 7.748, 14.694], [9.304, 1.963, 7.689], [8.51, 0.717, 14.022], [8.743, 6.346, 7.874], [9.842, 10.011, 7.796], [3.949, 8.184, 12.894], [4.4, 3.028, 5.536], [5.816, 9.224, 9.451], [3.531, 5.275, 6.931], [6.692, 7.809, 12.072], [4.886, 5.484, 12.924], [7.236, 1.981, 5.785], [2.794, 10.474, 6.449], [9.833, 9.723, 6.196], [7.792, 6.409, 5.346], [9.146, 0.304, 11.358], [8.922, 1.38, 12.523], [3.943, 6.858, 6.557], [9.881, 0.963, 10.08], [7.516, 4.09, 8.969], [1.229, 7.756, 12.539], [2.828, 7.73, 5.743], [3.059, 2.506, 7.572], [2.815, 0.906, 7.801], [7.886, 10.038, 10.608], [0.255, 8.228, 16.305], [0.415, 3.526, 16.573], [4.783, 3.868, 15.786], [1.136, 0.533, 17.177], [0.599, 6.206, 21.886], [5.129, 0.452, 14.18], [9.538, 9.863, 16.78], [0.439, 2.176, 18.097], [2.35, 8.871, 20.781], [7.598, 6.207, 21.886], [9.808, 5.542, 15.105], [9.081, 1.075, 17.804], [7.599, 7.46, 20.302], [2.384, 2.817, 18.12], [9.348, 8.87, 20.784], [4.66, 6.472, 16.605], [7.596, 4.736, 20.498], [5.845, 3.62, 20.788], [0.597, 9.986, 20.498], [9.347, 5.059, 22.313], [7.6, 0.955, 21.892], [7.596, 2.209, 20.31], [7.308, 6.273, 17.086], [0.598, 0.954, 21.892], [5.853, 10.308, 22.314], [2.348, 5.057, 22.316], [5.878, 9.213, 13.301], [7.742, 9.243, 16.415], [7.601, 9.988, 20.495], [7.616, 1.806, 14.769], [6.086, 8.232, 16.778], [2.021, 2.482, 14.333], [5.843, 2.252, 22.265], [9.75, 6.144, 18.183], [2.346, 7.5, 22.254], [0.685, 7.601, 18.266], [5.848, 7.502, 22.256], [4.097, 6.207, 21.884], [5.728, 1.987, 15.378], [4.095, 4.734, 20.496], [9.346, 10.306, 22.316], [9.35, 2.25, 22.265], [2.596, 3.345, 16.059], [9.248, 3.47, 18.62], [9.194, 4.81, 16.937], [2.345, 2.247, 22.267], [7.491, 2.246, 18.205], [5.845, 5.061, 22.31], [5.864, 4.903, 17.159], [5.729, 8.673, 18.655], [5.946, 3.694, 18.706], [2.346, 3.617, 20.791], [0.598, 7.459, 20.301], [4.098, 7.46, 20.301], [2.35, 10.305, 22.312], [9.565, 8.838, 18.61], [9.35, 7.5, 22.258], [3.689, 1.624, 16.035], [2.364, 8.79, 18.651], [0.598, 2.207, 20.309], [9.79, 10.813, 14.922], [7.458, 3.653, 16.617], [9.346, 3.619, 20.79], [1.05, 6.514, 15.503], [4.095, 2.208, 20.309], [5.851, 8.871, 20.782], [2.519, 5.167, 14.857], [4.1, 0.954, 21.892], [4.103, 9.987, 20.498], [1.746, 6.2, 17.247], [4.211, 6.535, 14.483], [0.598, 4.734, 20.499], [9.957, 9.6, 12.063], [8.731, 4.969, 13.667], [1.148, 0.729, 14.855], [5.556, 2.964, 13.114], [3.891, 7.538, 18.427], [8.228, 7.191, 18.564], [1.833, 4.116, 13.452], [6.042, 1.274, 17.243], [8.764, 8.633, 9.24], [4.429, 9.367, 16.477], [7.3, 5.108, 12.216], [3.545, 1.525, 12.816], [2.932, 3.772, 12.09], [3.588, 10.736, 17.808], [2.181, 10.178, 13.391]]}, "run_times": ["melt and quench of 2 cells with the learned potential PET-MAD, 64 runs (159 atoms): 2,558 to 6,768 s each on 4 vCPUs (AMD EPYC, Intel Xeon).", "r²SCAN relaxation, 128 runs (159 atoms): 116 to 1,027 s each on 16 vCPUs (AMD EPYC, Intel Xeon).", "HSE06 single point, 4 runs (159 atoms): 545 to 753 s each on 16 vCPUs (Intel Xeon)."]}